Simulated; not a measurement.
{"reaction": "YBr → Y + Br", "what": "Loss of Br from yttrium monobromide as a radical, in the gas", "about": "Each species is calculated as one uncharged molecule in vacuum, in its lowest form found, whatever its form in a real solid, liquid or vapour. Molecules are chosen to fill series, and some have never been made.", "series": ["Loss of Br from MBr as a radical, in the gas", "Loss of X from YX as a radical, in the gas", "Loss of Br from YBrₙ as a radical, in the gas"], "method": {"program": "The DFT code, in Gaussian basis sets, with all electrons and scalar relativity (X2C).", "structures": "Shapes, conformers and spins were searched with the learned potential OrbMol-v2. The lowest few of each spin were then relaxed in PBE0-D3(BJ), which also gave the harmonic vibrations. That used x2c-TZVPPall on C and H, and the energies' basis on other atoms.", "energies": "Single points on those structures, each with a search for lower electronic states, in x2c-TZVPPall (quadruple zeta from K on) with added diffuse functions, and with no counterpoise correction. Open shells are unrestricted, and so is a singlet where that lowers it. Each species has the spin that is lowest in ωB97M-V, which is the main method. ωB97M(2) is a double hybrid. Its second-order term can fail badly for a partly filled d shell, above all in the first row.", "CCSD(T)": "On restricted Hartree–Fock orbitals, in x2c-TZVPPall, plus MP2's change on going to x2c-QZVPPall with added diffuse functions. Hf to Hg instead have cc-pwCVTZ-PP and cc-pwCVQZ-PP, with core potentials. The valence is correlated, with any shells just under it, and the rest is frozen. It isn't extrapolated to a complete basis. Where CCSD(T)'s reference wasn't Hartree–Fock's lowest determinant, both runs of MP2 kept that reference, by maximum overlap. ", "thermal_terms": "An ideal gas at 1 bar, of rigid rotors with PBE0-D3(BJ)'s unscaled harmonic vibrations. The entropy of modes under about 100 cm⁻¹ is damped by Grimme's formula. Only one conformer counts, so entropies and free energies of floppy molecules are rough. All the methods share these terms, and the spin–orbit shift.", "charges_and_bond_orders": "Intrinsic charges and spin populations come from the DFT code's own form of intrinsic atomic orbitals, and bond orders are Wiberg–Mayer indices in similar orbitals.", "spin_orbit_coupling": "Only degenerate radicals' first-order lowering is counted, from their PBE0 orbitals, or for a free atom from the DFT code's built-in PBE atom."}, "check_against_measurements": "This reaction counts as unchecked, as the check had too few cases like it. On 30 measured transition metals' bond enthalpies (nearly all to F, Cl or methyl, and none of them to Zr or Hf), ωB97M-V is off by a mean of 18 kJ/mol (4.8%), and passes the marks that were set beforehand.", "check_of_the_search": "Of 139 random reactions that were searched again, with 2.5 times the effort and other random starts, 0 of 263 species and 2 of 32 saddles came out over 4 kJ/mol lower. The largest fall in a barrier was 41 kJ/mol (13%). The reaction enthalpies moved by a mean of 0.1 kJ/mol (0.04%). That leaves out 1 whose repeat hadn't ended.", "doubts": ["Some of these results are doubtful; see the notes after them."], "products_less_reactants": {"enthalpy_at_298_K_kJ_per_mol": {"ωB97M-V": 430.8, "PBE0-D3(BJ)": 435.3, "r²SCAN-D4": 442.3, "ωB97M(2)": 444.9, "CCSD(T)": 445.5}, "agreement": "The 5 values agree on its sign. They span 15 kJ/mol, or 3% of ωB97M-V's.", "its_parts_kJ_per_mol": {"ωB97M-V electronic energy": 449.4, "spin–orbit shift": -20.0, "PBE0-D3(BJ) zero-point energy": -1.6, "heating to 298 K": 3.0}, "PBE0-D3(BJ)_entropy_at_298_K_J_per_mol_K": 98, "ωB97M-V_Gibbs_energy_at_1_bar_kJ_per_mol": {"298 K": 402, "500 K": 381, "700 K": 360}, "D3(BJ)_dispersion's_part_of_PBE0's_value_kJ_per_mol": 4.8}, "the_broken_bond_in_PBE0-D3(BJ)": {"ligand": "Br", "distances_Å": {"Y–Br": 2.537}, "bond_order": 1.16, "relaxed_force_constant_N_per_m": 173, "ligand's_intrinsic_charge_e": -0.35, "ligand's_Bader_charge_e": -0.71, "electronic_energy_to_part_the_unrelaxed_fragments_kJ_per_mol": 453, "their_relaxation_afterwards_kJ_per_mol": {"the rest": 0, "the ligand": 0}}, "ceilings_on_the_rate": {"method": "A rough ceiling, as no path was searched: the equilibrium constant, times the rate at which the two products would rejoin if every collision of hard spheres 5 Å across did so, and at most kT/h. A barrier to rejoining, a change of spin or the need to line up makes the real rate lower, perhaps by powers of ten. It's the forward rate alone, in the high-pressure limit, so a small molecule at a reactor's pressure can be far slower, and a surface far faster. The rates aren't checked against measurements, and an error of 10 kJ/mol changes one 8-fold at 300 °C. The methods share their entropies, whose error can be tenfold too, and isn't in the spread.", "200 °C": {"log10_of_the_rate_per_s": {"ωB97M-V": -32.6, "PBE0-D3(BJ)": -33.1, "r²SCAN-D4": -33.9, "ωB97M(2)": -34.2, "CCSD(T)": -34.2}, "spread_across_methods_in_powers_of_ten": 1.6, "in_ωB97M-V": {"set_by": "the products' parting", "ΔH_kJ_per_mol": 432, "log10_of_the_prefactor_of_exp(−ΔH/RT)_per_s": 15.1}}, "300 °C": {"log10_of_the_rate_per_s": {"ωB97M-V": -24.3, "PBE0-D3(BJ)": -24.7, "r²SCAN-D4": -25.4, "ωB97M(2)": -25.6, "CCSD(T)": -25.7}, "spread_across_methods_in_powers_of_ten": 1.3, "in_ωB97M-V": {"set_by": "the products' parting", "ΔH_kJ_per_mol": 433, "log10_of_the_prefactor_of_exp(−ΔH/RT)_per_s": 15.2}}, "400 °C": {"log10_of_the_rate_per_s": {"ωB97M-V": -18.5, "PBE0-D3(BJ)": -18.8, "r²SCAN-D4": -19.4, "ωB97M(2)": -19.6, "CCSD(T)": -19.6}, "spread_across_methods_in_powers_of_ten": 1.1, "in_ωB97M-V": {"set_by": "the products' parting", "ΔH_kJ_per_mol": 434, "log10_of_the_prefactor_of_exp(−ΔH/RT)_per_s": 15.2}}}, "species": [{"species": "YBr", "name": "yttrium monobromide", "formula": "BrY", "spin": "singlet", "spins_tried": ["singlet", "triplet"], "electronic_energies_of_other_low_spins_over_this_one_kJ_per_mol": {"triplet": {"ωB97M-V": 65.8, "PBE0-D3(BJ)": 33.6, "r²SCAN-D4": 22.4, "ωB97M(2)": 64.8}}, "starts_relaxed": {"by the learned potential": 18, "by DFT, until clearly higher": 2}, "in_PBE0-D3(BJ)": {"bonds_to_the_centre": [{"ligand": "Br", "count": 1, "distances_Å": {"Y–Br": 2.537}, "bond_order": 1.16, "relaxed_force_constant_N_per_m": 173, "ligand's_intrinsic_charge_e": -0.35}], "centre's_charge_e": {"intrinsic": 0.35, "Bader": 0.71}, "dipole_moment_D": 2.97, "highest_filled_level_eV": -4.81, "orbital_gap_eV": 2.83, "zero_point_energy_kJ_per_mol": 1.6, "entropy_at_298_K_J_per_mol_K": 255, "strongest_harmonic_infrared_bands_[cm⁻¹,km/mol]": [[264, 26]], "atoms_Å": "Y 0.000 0.000 0.000; Br -2.089 0.540 1.335"}}, {"species": "Y", "name": "yttrium atom", "formula": "Y", "spin": "doublet", "⟨S²⟩_in_ωB97M-V": 0.761, "spins_tried": ["doublet", "quartet"], "in_PBE0-D3(BJ)": {"centre's_intrinsic_spin_population": 1.0, "dipole_moment_D": 0.0, "highest_filled_level_eV": -3.98, "orbital_gap_eV": 2.64, "zero_point_energy_kJ_per_mol": 0.0, "entropy_at_298_K_J_per_mol_K": 179, "atoms_Å": "Y 0.000 0.000 0.000"}}, {"species": "Br", "name": "bromine atom", "formula": "Br", "smiles": "[Br]", "spin": "doublet", "⟨S²⟩_in_ωB97M-V": 0.752}], "notes_on_the_results": {"doubts": ["The DFT code warned of Y in CCSD(T) (reference not lowest), so that method's value is less sure."]}, "run_times": ["search over shapes, conformers and spins, with the learned potential OrbMol-v2 (2 atoms): 9 s on 4 vCPUs (AMD EPYC).", "PBE0-D3(BJ) relaxations and vibrations, in the DFT code, 3 runs (1 to 2 atoms): 7 to 208 s each on 4 vCPUs (AMD EPYC, Intel Xeon).", "single points in four functionals, with PBE0's charges and bond orders, in the DFT code, 4 runs (1 to 2 atoms): 12 to 139 s each on 4 vCPUs (AMD EPYC, Intel Xeon).", "PBE0 single points without and with spin–orbit coupling, in the DFT code, 3 runs (1 to 2 atoms): 3 to 38 s each on 4 vCPUs (AMD EPYC).", "CCSD(T) in a triple-zeta basis, and MP2 in a quadruple-zeta one, in the DFT code, 4 runs (1 to 2 atoms): 4 to 24 s each on 4 vCPUs (AMD EPYC, Intel Xeon).", "PBE0-D3(BJ) single points of the two unrelaxed fragments, in the DFT code (1 atoms): 13 s on 4 vCPUs (AMD EPYC)."]}